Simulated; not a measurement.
{"material": "amorphous SiO₂/largely crystalline HfO₂ with an oxide layer of 75% Sr and 25% Mg", "family": "dipole layers between amorphous silica and largely crystalline hafnia", "design": {"dopant": "Mg", "codopant": "Sr", "share": 75}, "added_cations_1e14_per_cm2": {"Mg": 1.81, "Sr": 5.44}, "method": "Learned potentials made this structure. NEP89 quenched the two films, and PET-MAD relaxed them, and then, with every mass set to 25 u, melted the middle of the stack at 5000 K, held it at 3200 K for 4.5 ps, cooled it to 1400 K in 9 ps and then to 100 K, and relaxed it. r²SCAN at 500 eV (PAW, Γ point, dipole correction) then relaxed it for up to 12 steps, towards 0.12 eV/Å. Atoms tagged 0 stayed where the potentials put them, and those tagged 2 moved as one body. The undoped stacks' and crystalline oxides' values were calculated beforehand in the DFT code, with the same PAW files. A threshold shift is the vacuum step of a blank, which is the same stack with a layer of HfO₂, less this stack's.", "check_against_measurements": "This method missed its check: for six elements, differences between mean shifts were 0.32 V off, where 0.25 was allowed and predicting no change gives 0.44. That supports a large change's direction, and not its size. The other quantities are unchecked. Measured with Sr alone, in other stacks: the most negative of five caps of unknown dose (Kirsch et al., Applied Physics Letters, 2008), whose shifts were 0.25 to 0.6 V in size (Sivasubramani et al., VLSI Symposium 2007).", "limits": "There is no silicon channel, gate metal or fixed charge, and the layer was put at the interface by hand. The potentials have no explicit long-range electrostatics. PET-MAD's energies favour large dipoles more than r²SCAN's do, so it probably exaggerates differences between layers. The slab's free faces can set its gap. The melt's height is fixed by an assumed volume for each oxide, which the added thickness mostly repeats.", "note": "This is one small glass. Its step scatters from glass to glass by 0.6 to 1.2 V, depending on the layer, so only the mean of many is a prediction. A state's shares are as the DFT code divides it among the atoms, and another division would give other shares.", "zero_of_the_shifts": "The blank only adds HfO₂ to HfO₂, which should shift nothing, yet its vacuum step lies 0.26 ± 0.05 V from that of the stack with no layer, for an unknown cause. So the zero of these shifts is unsure by about that much, and those from the blank were mostly more negative than the measured ones.", "threshold_shift_of_all_cells_V": {"mean": -1.016, "standard_error": 0.078, "cells": 127, "mean_from_the_stack_with_no_layer": -0.744}, "r2SCAN": {"vacuum_step_hafnia_less_silica_eV": -1.594, "slab_gap_eV": 3.494, "highest_filled_state_shares": {"Si": 0.05, "O": 0.94, "Hf": 0.0, "Sr": 0.01, "Mg": 0.0}, "lowest_empty_state_shares": {"Si": 0.0, "O": 0.39, "Hf": 0.61, "Sr": 0.0, "Mg": 0.0}, "threshold_shift_V": 0.114, "largest_force_left_eV_per_angstrom": 0.079, "dopants": {"Mg": {"effective_coordination_number": 3.94, "oxygen_bond_angstrom": 1.957, "share_of_its_oxygens_on_Si": 0.62, "share_of_its_oxygens_on_Hf": 0.5}, "Sr": {"effective_coordination_number": 5.02, "oxygen_bond_angstrom": 2.472, "share_of_its_oxygens_on_Si": 0.43, "share_of_its_oxygens_on_Hf": 0.61}}, "Si_O_Si_bridges": 44, "oxygens_on_one_Si": 8, "O_O_bonds": 0}, "structure_from_the_learned_potentials": {"cell_angstrom": [10.5, 10.5, 29.0], "elements": "Si O Si O O O O O O Si O O Si O O O Si O O O Si O O O Si O O O O O Si O Si Si Si Si Si Si O O O O O Si Si O O O Si O O Si O Si Si O O Si O Si O O O O Si O O O O O Si O O Hf O O O O O O O O Hf Hf O Hf O O Hf O O O O O O O O O Hf Hf Hf Hf Hf Hf Hf O Hf O O O O O Hf Hf Hf Hf O O O Hf O O O Hf O O O Hf O O O O O Hf Hf O O O O Hf O Hf O O O O Sr O Sr Sr O Mg O Mg O Sr Sr O O Sr", "tags": "0010100110000100011111110000010100001110001101101101011001100100011011102112212211121121212121122212121112211112112122112222112222121221121212211111111111111111", "positions_angstrom": [[4.132, 8.754, 6.021], [2.688, 8.373, 5.319], [10.252, 1.136, 14.108], [7.721, 10.191, 6.382], [9.354, 10.261, 13.71], [3.812, 10.216, 6.629], [1.936, 1.716, 6.14], [4.163, 2.697, 10.26], [4.613, 8.985, 11.939], [5.612, 3.394, 6.733], [0.353, 2.418, 8.229], [10.269, 0.332, 6.736], [8.254, 7.881, 8.557], [9.525, 2.738, 10.408], [8.756, 3.938, 7.992], [3.432, 5.638, 8.44], [9.342, 2.672, 8.823], [3.132, 0.432, 10.983], [3.588, 6.473, 12.204], [7.553, 2.307, 12.907], [4.447, 7.515, 11.322], [5.81, 4.481, 10.879], [0.061, 4.115, 12.267], [1.35, 6.995, 10.257], [0.407, 1.832, 6.691], [3.043, 1.366, 8.409], [9.001, 9.326, 8.539], [4.945, 4.82, 6.31], [0.233, 7.231, 5.641], [10.18, 8.93, 11.446], [9.237, 6.753, 6.079], [3.777, 7.641, 9.847], [8.638, 3.799, 6.365], [2.546, 6.866, 9.064], [3.883, 5.871, 6.884], [1.753, 7.31, 6.167], [0.792, 7.725, 11.656], [9.62, 5.313, 12.854], [6.731, 2.029, 10.305], [9.83, 2.774, 5.864], [2.514, 5.866, 5.989], [5.71, 3.415, 8.337], [7.952, 0.051, 11.484], [4.138, 10.492, 12.221], [7.04, 8.724, 6.163], [8.225, 5.661, 12.06], [5.469, 0.912, 12.258], [8.46, 1.379, 8.345], [5.71, 3.24, 9.939], [1.674, 2.579, 10.655], [4.424, 7.41, 6.909], [8.906, 9.545, 12.307], [5.634, 8.903, 5.359], [7.561, 7.02, 11.489], [0.247, 2.719, 11.475], [9.16, 6.843, 7.702], [8.917, 5.226, 5.652], [2.934, 1.707, 10.001], [8.111, 7.348, 10.033], [3.354, 1.25, 6.841], [6.888, 8.104, 7.685], [0.122, 6.583, 12.621], [7.098, 3.296, 6.068], [4.581, 2.198, 6.329], [8.854, 0.055, 7.495], [3.492, 0.06, 13.685], [9.175, 5.123, 14.383], [1.863, 7.658, 7.786], [7.995, 8.182, 12.603], [5.98, 6.988, 11.476], [6.988, 1.372, 11.777], [8.114, 7.74, 5.416], [9.187, 1.489, 23.626], [6.735, 1.278, 18.212], [7.961, 5.028, 19.99], [6.378, 1.487, 23.677], [9.188, 4.991, 23.624], [8.435, 8.472, 19.933], [1.448, 3.238, 21.865], [3.943, 8.488, 23.627], [2.631, 3.414, 17.897], [10.472, 1.636, 19.392], [1.294, 5.04, 18.164], [10.482, 10.236, 23.253], [10.49, 4.863, 19.815], [3.722, 3.182, 19.543], [3.938, 1.494, 23.622], [5.072, 1.726, 19.246], [7.816, 1.488, 22.154], [5.021, 4.659, 18.907], [3.979, 6.737, 21.668], [1.945, 8.3, 15.58], [9.194, 8.49, 23.627], [1.3, 5.41, 16.239], [4.417, 7.119, 14.885], [3.935, 4.991, 23.628], [6.377, 4.987, 23.678], [3.973, 3.245, 21.668], [6.836, 5.135, 18.145], [5.232, 6.738, 23.253], [7.162, 8.498, 18.054], [2.567, 4.989, 22.152], [9.287, 3.231, 19.414], [9.396, 6.592, 19.587], [4.078, 6.604, 19.538], [6.698, 3.238, 21.864], [10.485, 6.738, 23.249], [10.288, 3.7, 17.595], [2.709, 1.419, 20.034], [8.007, 1.468, 20.042], [0.444, 9.655, 18.35], [9.224, 3.237, 21.67], [2.718, 6.759, 14.089], [1.806, 8.362, 17.563], [7.815, 4.988, 22.153], [3.935, 10.348, 19.467], [9.227, 10.237, 21.669], [1.129, 4.989, 23.675], [8.261, 6.649, 17.894], [9.507, 10.398, 19.535], [1.128, 1.487, 23.681], [6.384, 8.49, 23.679], [6.702, 10.237, 21.861], [5.228, 3.238, 23.251], [5.868, 7.043, 18.797], [7.634, 3.188, 18.073], [6.703, 6.74, 21.867], [5.235, 10.236, 23.252], [1.451, 10.239, 21.865], [3.978, 10.235, 21.67], [0.537, 7.003, 18.527], [9.228, 6.74, 21.667], [6.042, 1.352, 16.414], [2.57, 8.489, 22.153], [2.564, 1.489, 22.154], [3.112, 8.46, 19.924], [2.739, 5.034, 20.037], [1.454, 6.74, 21.859], [0.961, 0.567, 14.997], [10.478, 3.237, 23.253], [1.867, 8.32, 12.714], [7.82, 8.488, 22.154], [1.135, 8.487, 23.676], [3.033, 6.651, 17.869], [0.232, 1.551, 12.579], [3.087, 10.016, 17.67], [1.166, 1.417, 17.292], [5.746, 9.841, 18.72], [6.903, 6.797, 14.679], [3.918, 4.101, 12.22], [8.229, 10.34, 17.977], [1.83, 9.662, 14.119], [6.739, 8.548, 16.204], [10.389, 4.206, 15.622], [2.869, 4.826, 14.172], [3.934, 4.868, 16.275], [7.391, 2.924, 15.111], [9.722, 2.366, 15.008], [6.386, 4.981, 16.238], [4.756, 9.821, 15.707]]}, "structure_after_r2SCAN": {"cell_angstrom": [10.5, 10.5, 29.0], "elements": "Si O Si O O O O O O Si O O Si O O O Si O O O Si O O O Si O O O O O Si O Si Si Si Si Si Si O O O O O Si Si O O O Si O O Si O Si Si O O Si O Si O O O O Si O O O O O Si O O Hf O O O O O O O O Hf Hf O Hf O O Hf O O O O O O O O O Hf Hf Hf Hf Hf Hf Hf O Hf O O O O O Hf Hf Hf Hf O O O Hf O O O Hf O O O Hf O O O O O Hf Hf O O O O Hf O Hf O O O O Sr O Sr Sr O Mg O Mg O Sr Sr O O Sr", "tags": "0010100110000100011111110000010100001110001101101101011001100100011011102112212211121121212121122212121112211112112122112222112222121221121212211111111111111111", "positions_angstrom": [[4.132, 8.754, 6.021], [2.688, 8.373, 5.319], [10.256, 0.973, 14.002], [7.721, 10.191, 6.382], [9.315, 10.146, 13.609], [3.812, 10.216, 6.629], [1.936, 1.716, 6.14], [4.205, 2.556, 10.256], [4.822, 8.986, 11.842], [5.612, 3.394, 6.733], [0.353, 2.418, 8.229], [10.269, 0.332, 6.736], [8.254, 7.881, 8.557], [9.535, 2.719, 10.399], [8.756, 3.938, 7.992], [3.432, 5.638, 8.44], [9.342, 2.672, 8.823], [3.195, 0.336, 10.998], [3.68, 6.568, 12.124], [7.847, 2.156, 12.708], [4.546, 7.549, 11.206], [5.696, 4.397, 10.924], [0.181, 4.025, 12.217], [1.398, 6.865, 10.27], [0.407, 1.832, 6.691], [3.043, 1.366, 8.409], [9.001, 9.326, 8.539], [4.945, 4.82, 6.31], [0.233, 7.231, 5.641], [10.204, 8.83, 11.383], [9.237, 6.753, 6.079], [3.775, 7.703, 9.781], [8.638, 3.799, 6.365], [2.546, 6.866, 9.064], [3.883, 5.871, 6.884], [1.753, 7.31, 6.167], [0.81, 7.646, 11.645], [9.67, 5.193, 12.779], [6.767, 1.988, 10.235], [9.83, 2.774, 5.864], [2.514, 5.866, 5.989], [5.71, 3.415, 8.337], [7.95, -0.113, 11.333], [4.271, 10.453, 12.202], [7.04, 8.724, 6.163], [8.262, 5.537, 11.987], [5.587, 0.894, 12.258], [8.46, 1.379, 8.345], [5.706, 3.181, 9.945], [1.697, 2.474, 10.616], [4.424, 7.41, 6.909], [8.9, 9.42, 12.21], [5.634, 8.903, 5.359], [7.606, 6.906, 11.408], [0.265, 2.604, 11.441], [9.16, 6.843, 7.702], [8.917, 5.226, 5.652], [2.97, 1.592, 10.005], [8.25, 7.274, 10.007], [3.354, 1.25, 6.841], [6.888, 8.104, 7.685], [0.134, 6.485, 12.563], [7.098, 3.296, 6.068], [4.581, 2.198, 6.329], [8.854, 0.055, 7.495], [3.632, -0.087, 13.669], [9.238, 4.966, 14.301], [1.863, 7.658, 7.786], [8.012, 8.051, 12.541], [6.038, 6.927, 11.22], [7.089, 1.273, 11.662], [8.114, 7.74, 5.416], [9.421, 1.171, 23.406], [6.976, 0.976, 17.981], [8.18, 4.715, 19.779], [6.612, 1.168, 23.456], [9.422, 4.673, 23.404], [8.655, 8.161, 19.724], [1.682, 2.92, 21.645], [4.177, 8.169, 23.407], [2.883, 3.128, 17.671], [10.681, 1.331, 19.223], [1.52, 4.746, 17.967], [10.716, 9.918, 23.033], [10.707, 4.56, 19.609], [3.956, 2.875, 19.326], [4.172, 1.176, 23.402], [5.306, 1.425, 19.017], [8.049, 1.17, 21.933], [5.26, 4.363, 18.767], [4.213, 6.419, 21.448], [2.118, 8.12, 15.501], [9.428, 8.171, 23.407], [1.449, 5.142, 16.05], [4.582, 6.934, 14.802], [4.169, 4.673, 23.408], [6.611, 4.669, 23.458], [4.207, 2.926, 21.447], [7.037, 4.838, 17.943], [5.466, 6.42, 23.033], [7.404, 8.194, 17.846], [2.801, 4.671, 21.931], [9.504, 2.93, 19.198], [9.614, 6.283, 19.375], [4.31, 6.271, 19.314], [6.932, 2.92, 21.644], [10.719, 6.42, 23.029], [10.534, 3.367, 17.423], [2.944, 1.117, 19.813], [8.215, 1.159, 19.825], [0.684, 9.359, 18.21], [9.458, 2.919, 21.45], [2.864, 6.672, 14.02], [2.066, 8.088, 17.488], [8.049, 4.67, 21.933], [4.2, 10.063, 19.261], [9.461, 9.918, 21.449], [1.362, 4.67, 23.454], [8.489, 6.327, 17.677], [9.711, 10.099, 19.334], [1.362, 1.169, 23.46], [6.618, 8.171, 23.459], [6.935, 9.919, 21.641], [5.462, 2.92, 23.031], [6.092, 6.748, 18.582], [7.847, 2.899, 17.849], [6.937, 6.421, 21.646], [5.469, 9.918, 23.031], [1.685, 9.92, 21.645], [4.212, 9.917, 21.45], [0.775, 6.71, 18.372], [9.462, 6.421, 21.447], [6.238, 1.047, 16.211], [2.804, 8.171, 21.933], [2.798, 1.17, 21.934], [3.325, 8.149, 19.66], [2.954, 4.714, 19.825], [1.688, 6.422, 21.639], [0.975, 0.407, 14.879], [10.712, 2.919, 23.033], [1.884, 8.238, 12.688], [8.054, 8.17, 21.934], [1.369, 8.168, 23.456], [3.256, 6.305, 17.655], [0.283, 1.402, 12.491], [3.325, 9.775, 17.488], [1.43, 1.12, 17.174], [5.991, 9.543, 18.493], [7.04, 6.5, 14.531], [3.4, 4.295, 11.681], [8.47, 10.036, 17.755], [1.96, 9.545, 14.097], [6.987, 8.262, 16.007], [10.467, 3.973, 15.489], [2.971, 4.737, 13.911], [4.078, 4.525, 15.969], [7.409, 2.684, 14.882], [9.726, 2.206, 14.876], [6.503, 4.696, 16.063], [4.994, 9.514, 15.552]]}, "run_times": ["melt and quench of 2 cells with the learned potential PET-MAD, 64 runs (160 atoms): 2,063 to 6,401 s each on 4 vCPUs (AMD EPYC, Intel Xeon).", "r²SCAN relaxation, 127 runs (160 atoms): 87 to 799 s each on 16 vCPUs (AMD EPYC, Intel Xeon).", "HSE06 single point, 4 runs (160 atoms): 402 to 529 s each on 16 vCPUs (AMD EPYC)."]}